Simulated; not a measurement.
{"material": "amorphous Ti₈₃Zr₁₇ oxide", "nominal_atomic_percent": {"O": 66.67, "Ti": 27.67, "Zr": 5.67}, "how_its_cells_were_made": "The learned potential PET-MAD-S 1.6 cooled 6 melts of about 101 atoms (starting temperature 3000 to 3400 K) at 65 to 74 K/ps, with its pressure corrected to DFT's, to 45% of their starting temperature, and then to 300 K in a few ps. VASP, in r²SCAN+rVV10 without spin, then relaxed each glass's atoms and volume at 0 K. Springs kept the hot anions from pairing. So fast a quench leaves more disorder than a real glass has, and the composition may really crystallise or unmix.", "cell": "Number 4 of 6. One cell's values scatter about the glass's.", "atoms_in_the_cell": {"O": 68, "Ti": 28, "Zr": 6}, "structure": {"method": "A learned potential's quench, last relaxed in r²SCAN+rVV10 by our DFT code.", "cubic_cell_side_angstrom": 10.455, "positions_angstrom": {"O": [[0.07, 0.07, 9.72], [0.29, 3.39, 4.94], [7.35, 10.36, 5.31], [1.78, 1.17, 5.35], [5.69, 4.34, 0.35], [1.23, 7.04, 3.32], [3.15, 0.42, 7.66], [3.91, 2.85, 3.67], [4.48, 2.87, 8.82], [6.35, 9.59, 1.67], [2.28, 1.5, 0.45], [8.58, 4.6, 5.13], [4.39, 8.51, 0.6], [5.6, 8.72, 4.05], [6.56, 6.78, 2.52], [4.53, 7.62, 6.17], [0.23, 5.33, 8.84], [2.29, 3.76, 8.7], [6.73, 7.07, 10.22], [3.48, 10.0, 2.75], [6.6, 7.91, 7.55], [7.4, 1.71, 3.26], [3.35, 4.2, 1.45], [8.23, 4.3, 2.71], [1.26, 1.82, 7.9], [0.88, 9.71, 2.21], [7.64, 5.67, 7.76], [3.12, 6.36, 0.48], [7.62, 2.45, 5.76], [1.09, 7.51, 9.76], [2.76, 6.28, 8.42], [9.33, 7.78, 8.91], [10.33, 2.86, 10.37], [10.18, 0.08, 6.89], [2.44, 9.68, 9.93], [9.71, 3.17, 7.35], [0.4, 9.15, 4.56], [7.73, 9.75, 9.52], [5.03, 1.93, 1.27], [5.28, 9.97, 6.5], [4.22, 5.5, 5.48], [8.62, 5.19, 0.09], [1.89, 4.67, 3.62], [6.1, 4.32, 6.38], [9.85, 2.55, 2.4], [6.89, 1.19, 8.03], [1.8, 6.42, 5.87], [8.65, 9.25, 3.44], [3.74, 6.89, 3.04], [2.88, 8.97, 5.1], [9.22, 6.64, 3.69], [2.83, 3.43, 6.0], [9.0, 0.14, 1.24], [4.8, 2.11, 6.23], [9.59, 7.89, 1.11], [7.67, 2.4, 0.64], [1.67, 1.53, 3.0], [6.79, 6.66, 5.3], [5.2, 0.26, 9.8], [0.67, 5.5, 1.22], [4.2, 8.42, 8.5], [9.58, 1.21, 4.71], [7.28, 3.58, 8.73], [5.21, 5.61, 8.59], [8.46, 8.4, 5.99], [10.02, 6.39, 6.61], [1.7, 8.71, 7.57], [5.85, 4.33, 3.63]], "Ti": [[7.9, 3.84, 7.0], [1.98, 10.21, 3.75], [3.21, 7.07, 4.86], [1.15, 6.79, 7.81], [2.95, 7.88, 9.8], [2.31, 5.8, 2.15], [7.68, 0.05, 2.5], [3.24, 2.35, 7.5], [9.33, 9.9, 5.31], [8.89, 3.55, 1.11], [1.41, 10.34, 8.44], [4.9, 3.52, 2.13], [10.17, 6.39, 0.02], [9.24, 9.32, 10.24], [10.22, 8.23, 2.94], [0.22, 1.78, 6.2], [6.86, 5.36, 9.69], [6.48, 8.68, 5.67], [5.65, 6.11, 6.78], [0.45, 3.48, 8.79], [8.52, 7.25, 7.41], [5.32, 8.09, 2.42], [4.75, 3.78, 5.16], [2.08, 2.85, 4.25], [7.47, 5.76, 3.75], [6.39, 1.13, 6.4], [3.64, 9.22, 6.84], [8.64, 2.84, 4.02]], "Zr": [[6.17, 2.1, 9.76], [3.73, 4.75, 9.72], [0.51, 1.19, 1.27], [3.78, 0.25, 0.83], [5.96, 8.79, 9.52], [0.16, 5.56, 4.78]]}}, "density": {"method": "The volume that VASP's r²SCAN+rVV10 gave after the learned potential's quench.", "known_error": "It was 4% from the measured density (root mean square) in 45 oxide glasses and dense films.", "g_per_cm3": 4.32}, "thermal_conductivity": {"method": "Calculated by the harmonic theory of Allen and Feldman, in r²SCAN+rVV10 without spin, by our plane-wave PAW DFT code. That relaxed the cell's atoms again at its volume, to 0.003 eV/Å, and found its force constants by perturbation theory, at 500 eV and Γ. They were interpolated to 4×4×4 wavevectors, with the long-ranged forces of the Born charges. A mode's diffusivity sums its couplings to the others by the heat flux, and we gave that sum's delta function a Gaussian's standard deviation of 1.2 meV, which is four spacings of the lower half of the modes. The modes have Bose–Einstein statistics, and the structure is frozen at every temperature. Anharmonicity, the long free paths of sound waves, any electrons' heat and a film's interfaces are left out.", "known_error": "It usually reads low, and it failed its check on films. For about 55 bulk oxide glasses at room temperature, it gave a median 0.8 of the measured value, and 0.65 to 1.1 for eight in ten. About a quarter of those were measured as diffusivities, which we multiplied by our own heat capacities. For 19 oxide and nitride films the median was 0.8 too, but that range was 0.5 to 1.6, and it predicted the changes between one laboratory's films no better than assuming none. In–Zn and In–Ga–Zn oxides read 0.45 to 0.75, and no oxide of Hf or Zr could be checked. Other temperatures are nearly unchecked, and the cold values can be much lower still, as Si₃N₄'s was at 100 K.", "at_300_k_w_per_m_k": 1.28, "along_x_y_and_z_at_300_k_w_per_m_k": [1.26, 1.31, 1.27], "by_temperature_w_per_m_k": {"100 K": 0.553, "150 K": 0.831, "200 K": 1.03, "250 K": 1.18, "300 K": 1.28, "400 K": 1.41, "500 K": 1.48, "600 K": 1.52}}, "dielectric_response": {"method": "Perturbation theory in r²SCAN+rVV10 by our DFT code, on a shifted 2×2×2 mesh, with the ions' part from the harmonic modes at Γ. One soft mode can dominate that part in a cell.", "known_error": "These weren't themselves checked against measurements. In 356 oxide cells both constants were a median 2% above those of a method in VASP, whose static constant erred by about 25% against measured oxides. That one was 1.6 to 1.8 times too high for five of nine films with much La or Zr, and only 0.4 to 0.6 of the four highest measured constants, those of Nb₂O₅, SrTa₂O₆, LaLuO₃ and a bismuth borate.", "electronic_dielectric_constant": 5.65, "static_dielectric_constant": 30.4, "mean_born_charges_e": {"O": -2.68, "Ti": 5.31, "Zr": 5.64}}, "run_times": ["r²SCAN+rVV10 relaxation, perturbation theory with a field and Allen–Feldman sums in our DFT code (102 atoms): 539 s on 16 vCPUs (AMD EPYC)."]}